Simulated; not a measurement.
{"formula": "PbUZrO6", "space_group": "P-31c", "property": "refractive index and optical absorption", "method": {"name": "r²SCAN by independent particles, moved to HSE06's gap, without excitons, local fields, phonons or spin–orbit coupling", "program": "dft", "known_error": "In our tests on 54 crystals with direct gaps over 1.2 eV, it missed the refractive index measured below the gap by 3% on average, while Abbe numbers were about a quarter too high, and absorption near the edge was often only half the measured."}, "notes": ["The onsets share the error of HSE06's gap. In our three tests on gaps that end in an empty f level, HSE06 without spin–orbit coupling lay 0 to 1.1 eV above the measured optical gap.", "The remaining notes are on the crystal's structure and ground state.", "Where empty 5f levels set the gap, that in r²SCAN can be far narrower than a hybrid functional's, and we haven't tested it against measurement.", "With spin–orbit coupling a gap in r²SCAN is usually too narrow, so it needn't be nearer the real one than the gap without."], "caution": "Some of these results are doubtful; see the notes after them.", "structure": {"cell": {"a": 5.693, "c": 10.229}, "sites": [["Pb", "2b", 0, 0, 0], ["U", "2c", "1/3", "2/3", 0.25], ["Zr", "2d", "2/3", "1/3", 0.25], ["O", "12i", 0.0027, 0.3742, 0.1444]], "relaxed_in": "r²SCAN", "starting_structure": "a calculated one from the Alexandria database"}, "values": {"refractive_index_at_long_wavelengths": 2.13, "electronic_permittivity": 4.53, "refractive_index_at_589_nm": 2.2, "refractive_index_at_589_nm_by_polarisation": {"across c": 2.25, "along c": 2.1}, "birefringence_at_long_wavelengths": 0.145, "birefringence_at_589_nm": 0.153, "abbe_number": 21, "onset_of_direct_absorption_at_1_per_μm_eV": 3.35, "onset_above_band_gap_eV": 0.27, "onset_of_direct_absorption_at_10_per_μm_eV": 4.09, "direct_absorption_at_589_nm_per_μm": 0, "efficiency_of_an_ideal_solar_cell_0.5_μm_thick_by_direct_absorption_percent": 2.0}, "ground_state": {"method": "r²SCAN", "program": "dft", "energy_above_hull_meV_per_atom": 82, "magnetic_order": "none"}, "notes_on_the_results": {"notes": ["Every transition is moved up by 1.31 eV, which makes the least direct gap 3.07 eV, as in HSE06. That is also its band gap.", "The transition across r²SCAN's least direct gap, at Γ, is forbidden or nearly so: its Kane energy 2|p|²/m is under 0.01 eV. No transition at that point up to 3.0 eV higher has a mean Kane energy of 1 eV.", "The polarisations' onsets lie close together: their spread, from where one reaches 1 per μm to where all do, is 0.06 eV.", "Up to 10 eV, the mean ε₂, smoothed by 0.1 eV, has 5 peaks, of which the lowest in energy and the most prominent are 2.5 at 4.2 eV, 3.1 at 5.5 eV, 6.8 at 7.7 eV and 6.2 at 8.7 eV.", "Sunlight (AM1.5G) offers 1.5 mA/cm² above the band gap of 3.07 eV, of which a film 500 nm thick on a mirror, with no reflection at its front, absorbs 0.8. With only the radiative loss of a perfect absorber with that gap, a film's efficiency would be 2.0%.", "With an empty 5f shell, the real absorption can begin far under HSE06's gap. UO₃'s begins about 1 eV under it (Wei et al., Chem. Sci. 16, 6744, 2025), and uranyl salts absorb from 2.5 eV (Skrodzki et al., Sci. Rep. 8, 11629, 2018), though our HSE06 gives UO₂F₂ a gap of 5.0 eV. If p, d or f levels of Pb and uranium form a band edge, spin–orbit coupling mixes them, which can brighten a weak or forbidden transition, though not one that parity forbids. r²SCAN misplaces the f levels of uranium, so the transitions from or to them are unreliable.", "Spin–orbit coupling, which is left out, narrows the least direct gap by 0.18 eV, and may move the onsets by as much."]}, "run_times": {"this_property": ["HSE06 single point with band energies (18 atoms, 48 k-points, bands at 3 k-points): 47 s on 16 vCPUs (AMD EPYC).", "r²SCAN single point with independent-particle optics (18 atoms, 75 k-points, 170 bands, k·p interpolation between the k-points): 2.9 min on 4 vCPUs (Intel Xeon).", "r²SCAN single point with independent-particle optics (18 atoms, 75 k-points, 1 k-point for the optics, 61 empty bands): 37 s on 4 vCPUs (Intel Xeon).", "Together these used 27 vCPU-minutes."]}}